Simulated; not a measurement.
{"formula": "CsCeIn2Br6", "space_group": "R3", "property": "relaxed structure and formation energy", "method": {"name": "r²SCAN+U (U = 1 eV on Ce)", "program": "dft", "known_error": "On oxides and halides of Ce and uranium in our tests, it missed measured formation enthalpies by 0.04 eV per atom on average."}, "notes": ["A learned potential took the relaxation's first steps, and DFT finished it. No distortion of lower symmetry was looked for, except any that an order of spins or orbitals brings, so the crystal may be unstable against one.", "The hull is built from a list of measured and predicted phases of these elements, in the same method. Most of those were relaxed by a learned potential and then loosely by DFT, which in a few left the potential's cell as it was.", "The energies of the metals with a U, and of O₂, F₂ and Cl₂, each have a shift that is fitted to measured formation enthalpies.", "A label such as In1 counts that element's sites, in the structure's order.", "Our list of phases has no other structure of this formula, so none was compared.", "The electrons with a U may settle in several states, and this is the lowest that a search found in this cell. The moment on Ce is the spin alone, without the orbital moment, which opposes the spin and is usually larger.", "In our tests on UO₂, CeO₂ and CeF₃, the gap in r²SCAN+U was about 1 to 3 eV too narrow (against the measured gaps in Chen and Kaltsoyannis, J. Phys. Chem. C 126, 11426, 2022; Lukens et al., Chemical Science, 2023; and Itoh et al., Journal of Luminescence, 2009).", "r²SCAN+U can choose the wrong magnetic order, or give one to a crystal that really has none."], "caution": "Some of these results are doubtful; see the notes after them.", "values": {"formation_energy_eV_per_atom": -1.591, "energy_above_hull_meV_per_atom": 49, "band_gap_eV": 2.11, "gap_is_direct": false, "least_direct_gap_eV": 2.12, "density_g_per_cm3": 3.82, "volume_Å3_per_atom": 42.66, "magnetic_order": "ferromagnetic", "kind_of_order_is_decided_in_this_method": false, "net_moment_μB_per_formula_unit": 1.0, "dimensions_of_bonding": 3, "is_polar": true, "nearest_neighbours_Å": {"Ce–Br": 2.91, "In–Br": 3.23, "Cs–Br": 3.56}, "neighbours": {"Cs": "6 Br (3 at 3.56 and 3 at 3.70 Å) [CsBr₆ octahedron, angles 81 to 110°]", "Ce": "6 Br (3 at 2.91 and 3 at 2.96 Å) [CeBr₆ octahedron, angles 82 to 99°]", "In1": "6 Br (3 at 3.23 and 3 at 3.40 Å) [InBr₆ octahedron, angles 74 to 106°]", "In2": "6 Br (3 at 3.24 and 3 at 3.37 Å) [InBr₆ octahedron, angles 73 to 100°]", "Br1": "1 Ce at 2.91 Å, 2 In at 3.37 and 3.40 Å and 1 Cs at 3.70 Å", "Br2": "1 Ce at 2.96 Å, 2 In at 3.23 and 3.24 Å and 1 Cs at 3.56 Å"}, "lowest_mixture_of_other_formulas": [{"formula": "Cs2CeBr5", "space_group": "Pnma", "share_of_atoms": 0.4, "formation_energy_eV_per_atom": -2.199, "structure_is_by_analogy": true}, {"formula": "CeIn2Br5", "space_group": "Pnma", "share_of_atoms": 0.4, "formation_energy_eV_per_atom": -1.519, "structure_is_from": "Alexandria"}, {"formula": "InBr", "space_group": "Cmcm", "share_of_atoms": 0.2, "formation_energy_eV_per_atom": -0.765, "structure_is_from": "the Materials Project"}], "energy_above_that_mixture_meV_per_atom": 49}, "structure": {"cell": {"a": 8.35, "c": 21.198}, "sites": [["Cs", "3a", 0, 0, 0], ["Ce", "3a", 0, 0, 0.4792], ["In", "3a", 0, 0, 0.2779], ["In", "3a", 0, 0, 0.7931], ["Br", "9b", 0.0319, 0.3124, 0.5504], ["Br", "9b", 0.0463, 0.7576, 0.3878]], "relaxed_in": "r²SCAN+U (U = 1 eV on Ce)", "before_relaxation": {"source": "a calculated one from the Alexandria database", "space_group": "R3", "cell": {"a": 8.34, "c": 21.917}, "sites": [["Cs", "3a", 0, 0, 0], ["Ce", "3a", 0, 0, 0.4838], ["In", "3a", 0, 0, 0.2861], ["In", "3a", 0, 0, 0.7987], ["Br", "9b", 0.021, 0.3093, 0.5528], ["Br", "9b", 0.0396, 0.7512, 0.3962]]}}, "notes_on_the_results": {"notes": ["Through its 6 Br, Ce shares a face with 1 In, edges with 3 In, and corners with 3 In. Through its 6 Br, In1 shares a face with 1 Ce, and corners with 3 Ce and 6 In (In–Br–In 118 to 145°). Through its 6 Br, In2 shares edges with 3 Ce, and corners with 6 In (In–Br–In 118 to 145°). That count leaves out Cs.", "The formation energy is relative to bcc Cs, Ce's fitted energy, tetragonal In and solid Br₂.", "The magnetic order is undecided, since the lowest states are too close to rank with confidence. The spins lie 8.3 Å or more apart and hardly couple, so they would be paramagnetic at all but the lowest temperatures.", "Occupations of the f shells' natural orbitals, out of 1 for each spin, with U = 1 eV on Ce: Ce, majority 1.00, 0.03 × 3, 0.01 × 3 and minority 0.02 × 3, 0.01 × 3, 0.00.", "The band gap runs from the top of the valence bands at Γ in the minority spin to the bottom of the conduction bands at a point near k = (0.19, 0.19, 1.33) in the other. The least direct gap within one spin lies at Γ. Here k is in the reciprocal axes of the conventional cell."]}, "run_times": {"relaxation_and_ground_state": ["The learned potential PET-MAD, first guess at the structure, which DFT may not use (10 atoms): 15 s on 4 vCPUs (AMD EPYC).", "r²SCAN+U single point, 8 runs: from 20 s (10 atoms, 16 k-points, spin-polarised, light settings) to 5.5 min (10 atoms, 3×3×3 k-mesh, spin-polarised) on 4 vCPUs (Intel Xeon), summing to 10 min.", "r²SCAN+U single point, 2 runs (20 atoms, 16 k-points, spin-polarised, light settings): 20 to 25 s each on 16 vCPUs (Intel Xeon).", "r²SCAN+U search for the lowest filling of the orbitals, 2 runs (10 atoms, 9 k-points, spin-polarised, light settings): 22 s to 2.2 min each on 4 vCPUs (Intel Xeon).", "r²SCAN+U relaxation, 4 runs (spin-polarised): from 36 s (10 atoms, 128 k-points, 2 steps) to 1.7 min (20 atoms, 64 k-points, 2 steps) on 16 vCPUs, summing to 4.5 min.", "r²SCAN+U single point with band energies, 2 runs (10 atoms, 128 k-points, spin-polarised): 20 s (bands at 18 k-points) and 41 s (bands at 45 k-points) on 16 vCPUs.", "Together these used 2.5 vCPU-hours."]}}